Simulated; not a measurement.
{"formula": "GaAlTe3", "space_group": "Cc", "property": "point defect", "of": {"defect": "Mg on Ga's site"}, "method": {"name": "HSE06 supercell at one k-point, with the atoms held where r²SCAN+rVV10 left them after a search in PBEsol, and corrected for its size", "program": "VASP 6.6.1, with our DFT code for the band gap and the permittivities, and pydefect 0.10.1 for the correction"}, "notes": ["Charges from +1 to −1 were calculated, in a supercell of 50 atoms whose images lie 11.7 Å apart. There, at one mean-value k-point, away from Γ, VASP relaxed eight defect structures with PBEsol, and then, with r²SCAN+rVV10, the best at each charge that the defect held. A relaxation stops, often at its first step in the second functional, once it is predicted to gain under 4 meV more in the first or 8 meV in the second, and that gain is counted. One that runs out of steps may have up to 50 meV left. The size correction (after Kumagai and Oba) uses a static permittivity of 10.7 to 13.4 by axis.", "Only the nearest neighbours are listed, so longer bonds may be left out.", "The remaining notes are on the crystal's structure and ground state.", "Without spin–orbit coupling, a narrow gap in r²SCAN+rVV10 of a compound of Sb, Te, Hg or Tl can be too wide as well as too narrow.", "With spin–orbit coupling a gap in r²SCAN+rVV10 is usually too narrow, so it needn't be nearer the real one than the gap without."], "caution": "Some of these results are doubtful; see the notes after them.", "values": {"host_band_gap_eV": 1.4, "stable_charges": [0, -1], "transition_levels": [{"charges": "0/-1", "above_valence_band_eV": null, "below_conduction_band_eV": null}]}, "structure": {"cell": {"a": 7.243, "b": 12.686, "c": 7.218, "beta": 108.55}, "sites": [["Ga", "4a", 0, 0.2505, 0], ["Al", "4a", 0.0284, 0.0866, 0.5042], ["Te", "4a", 0.3623, 0.4225, 0.6183], ["Te", "4a", 0.3894, 0.2375, 0.1119], ["Te", "4a", 0.3994, 0.083, 0.6456]], "relaxed_in": "r²SCAN+rVV10", "starting_structure": "a calculated one, made by putting other elements into a structure from the Materials Project or the Crystallography Open Database and relaxing it with the learned potential PET-OMat"}, "ground_state": {"method": "r²SCAN+rVV10", "program": "our DFT code", "energy_above_hull_meV_per_atom": 2, "magnetic_order": "none"}, "notes_on_the_results": {"notes": ["VASP then ran HSE06 on two of the defect's structures and on the perfect cell, with the atoms held. Those are the states that were stable in r²SCAN or might become so, and the hybrid hasn't tested any other charge. The valence-band top is the perfect cell's highest level, moved by r²SCAN's step from its k-point to the true top, and the gap of 1.4 eV is HSE06's by our DFT code. These values leave out spin–orbit coupling, which narrows the ground state's gap by 0.15 eV.", "A carrier is widely spread in the hybrid. In so small a cell its exchange with itself and the size correction then make its level too deep, so that isn't settled. In our tests such acceptors came out 0.15 to 0.35 eV deeper than measured.", "As the Fermi level rises through the gap, the defect's charge goes from 0 to −1. (0/−1) isn't settled, and came out 0.09 eV above the valence-band top and 1.32 eV below the conduction-band bottom. No positive state was found to be stable in the gap.", "Counting from the valence-band top, the study from r²SCAN+rVV10's energies, in the same gap, has (0/−1) shallow, about 0.043 eV from the valence-band top by a hydrogen-like model.", "At a charge of −1, it has 4 Te at 2.69 to 2.80 Å, where Ga had 4 Te at 2.57 to 2.68 Å. At a charge of 0, with one unpaired electron and 39% of the atoms' spin on one Te, it has 4 Te at 2.72 to 2.82 Å, where Ga had 4 Te at 2.57 to 2.68 Å.", "At a charge of 0 a carrier has a wide orbital, which in so small a cell gains up to 0.08 eV too much by exchange with itself, so it may be bound that much less."], "on_the_method": {"known_error": "Only two deep acceptors' levels were checked, which were 0.06 and 0.13 eV deeper than measured."}}, "run_times": {"this_property": ["Our DFT code, r²SCAN single point, 2 runs (10 atoms): 13 s (36 k-points) and 28 s (5×5×5 k-mesh) on 4 vCPUs.", "Our DFT code, r²SCAN single point with band energies (10 atoms, 36 k-points, bands at 79 k-points): 13 s on 16 vCPUs (AMD EPYC).", "Our DFT code, r²SCAN single point with band energies, 3 runs (10 atoms, 36 k-points): from 18 s (bands at 10 k-points) to 29 s (bands at 45 k-points) on 4 vCPUs (AMD EPYC), summing to 69 s.", "Our DFT code, HSE06 single point with band energies (10 atoms, 60 k-points, bands at 4 k-points): 3.8 min on 16 vCPUs (Intel Xeon).", "Our DFT code, r²SCAN single point with band energies (10 atoms, 4×4×4 k-mesh, bands at 4 k-points): 19 s on 4 vCPUs (Intel Xeon).", "Our DFT code, r²SCAN DFPT Γ-point phonons, permittivity and Born charges with their ground state (10 atoms, 80 k-points, 7×7×7 k-mesh for the density and further k-points of its own for the field's response): 6.0 min on 16 vCPUs (Intel Xeon).", "pydefect, finite-size charge corrections, 8 runs: 1 to 3 s each on 4 vCPUs, summing to 17 s.", "Its runs, timed or not, include those on the perfect crystal, and the semilocal search for the defect's structures."]}}